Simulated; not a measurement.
{"formula": "K2NiAs2", "space_group": "Cmcm", "property": "band gap under pressure", "method": {"name": "r²SCAN+rVV10, from cells of slightly less and more volume with the shape and atoms relaxed, at 0 K", "program": "dft", "known_error": "In our tests of r²SCAN on nine mostly stiff crystals without moments, the gap's dE/d ln V was on average 1.0 eV from the measured one and its dE/dP 7 meV per GPa, though a soft crystal's error per GPa can be many times that."}, "caution": "Some of these results are doubtful; see the notes after them.", "values": {"gap_slope_with_pressure_meV_per_GPa": 18.8, "gap_slope_with_log_volume_eV": -0.5, "least_direct_gap_slope_with_log_volume_eV": -0.53, "hydrostatic_bulk_modulus_GPa": 26.4}, "structure": {"cell": {"a": 6.54, "b": 13.788, "c": 5.689}, "sites": [["K", "4c", 0, 0.2073, 0.25], ["K", "4c", 0, 0.5914, 0.25], ["Ni", "4a", 0, 0, 0], ["As", "8g", 0.185, 0.8978, 0.25]], "relaxed_in": "r²SCAN+rVV10", "starting_structure": "a measured one from the Crystallography Open Database"}, "ground_state": {"method": "r²SCAN+rVV10", "program": "dft", "energy_above_hull_meV_per_atom": 0, "band_gap_eV": 0.33, "magnetic_order": "none"}, "notes_on_the_results": {"notes": ["With 1% less and more volume (steps of 0.01 in ln V), and the shape and atoms relaxed, the pressure changes by +0.27 and −0.26 GPa, which is a bulk modulus of 26.4 GPa. Each 1% of volume changes a by 0.37%, b by 0.44% and c by 0.19%.", "The r²SCAN+rVV10 gap changes by +5 meV when squeezed and by −5 meV when stretched, so dE/d ln V is −0.50 eV and dE/dP is 18.8 meV per GPa.", "The least direct gap changes by +5 meV when squeezed and by −5 meV when stretched, so its dE/d ln V is −0.53 eV and its dE/dP is 20.0 meV per GPa.", "A slope of under 1 eV in the volume is within the method's error, so even its sign is unsure.", "The remaining notes are on the crystal's structure and ground state.", "In r²SCAN+rVV10, a gap as narrow as this crystal's is often half the real one, or less."]}, "run_times": {"this_property": ["r²SCAN+rVV10 relaxation in a fixed cell, 6 runs (10 atoms, 160 k-points): from 8 s (1 step) to 16 s (4 steps) on 16 vCPUs (AMD EPYC), summing to 72 s.", "r²SCAN+rVV10 single point with band energies, 3 runs (10 atoms, bands at 36 k-points): from 14 s (90 k-points) to 15 s (96 k-points) on 4 vCPUs (AMD EPYC), summing to 43 s.", "Together these used 22 vCPU-minutes."]}}